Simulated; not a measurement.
{"formula": "Cr2CoP3", "space_group": "Pm", "property": "band gap", "method": {"name": "HSE06, without phonons or spin–orbit coupling", "program": "dft", "known_error": "In our tests HSE06 closed several narrow gaps, of up to 0.3 eV, and an optical one of 0.75 eV. A zero can also be false where the real crystal has a lower symmetry."}, "notes": ["The run keeps the crystal's symmetry, so it could miss a gap that needs orbitals or charges to order.", "The remaining notes are on the crystal's structure and ground state.", "r²SCAN puts the magnetic metals Cr, Fe and Co too low in energy beside many of their compounds, so one that has been made can seem unstable, most of all where that element is among its competing phases.", "r²SCAN can give a metal moments that are too large, or that the real one lacks, and can choose the wrong order."], "caution": "Some of these results are doubtful; see the notes after them.", "structure": {"cell": {"a": 5.267, "b": 3.2, "c": 17.644, "beta": 90.2}, "sites": [["Cr", "1a", 0, 0, 0], ["Cr", "1a", 0.0055, 0, 0.3254], ["Cr", "1a", 0.0013, 0, 0.663], ["Cr", "1a", 0.5008, 0, 0.0332], ["Cr", "1a", 0.507, 0, 0.359], ["Cr", "1a", 0.504, 0, 0.6958], ["Cr", "1b", 0.9949, 0.5, 0.5279], ["Cr", "1b", 0.993, 0.5, 0.8654], ["Co", "1b", 0.5011, 0.5, 0.4967], ["Co", "1b", 0.5002, 0.5, 0.8342], ["Co", "1b", 0.5006, 0.5, 0.1636], ["Co", "1b", 1, 0.5, 0.1953], ["P", "1a", 0.1886, 0, 0.1244], ["P", "1a", 0.2043, 0, 0.4526], ["P", "1a", 0.2004, 0, 0.7893], ["P", "1a", 0.6799, 0, 0.9095], ["P", "1a", 0.6823, 0, 0.5718], ["P", "1a", 0.6927, 0, 0.2335], ["P", "1b", 0.3126, 0.5, 0.2806], ["P", "1b", 0.3094, 0.5, 0.6177], ["P", "1b", 0.308, 0.5, 0.9552], ["P", "1b", 0.8117, 0.5, 0.0776], ["P", "1b", 0.8112, 0.5, 0.4053], ["P", "1b", 0.8091, 0.5, 0.7423]], "relaxed_in": "r²SCAN", "starting_structure": "a calculated one from the Materials Project"}, "values": {"band_gap_eV": 0.0}, "ground_state": {"method": "r²SCAN", "program": "dft", "energy_above_hull_meV_per_atom": 48, "band_gap_eV": 0.0, "magnetic_order": "antiferromagnetic"}, "notes_on_the_results": {"notes": ["The moments change markedly in HSE06: one on Co is 1.30 μB, against 0.18 μB in r²SCAN.", "In a metal a hybrid usually overstates the moments of d electrons, so the larger moment needn't be the right one.", "The remaining notes are on the crystal's structure and ground state.", "In its magnetic order, a distortion shifts atoms by up to 0.03 Å, which is averaged out in the structure that is given."]}, "run_times": {"this_property": ["HSE06 single point with band energies (48 atoms, 18 k-points, bands at 12 k-points, spin-polarised): 10 min on 32 vCPUs (Intel Xeon).", "HSE06 single point (48 atoms, 18 k-points, spin-polarised): 4.2 min on 32 vCPUs (Intel Xeon).", "Together these used 7.6 vCPU-hours."]}}